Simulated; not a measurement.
{"formula": "Zn8Se7S", "space_group": "F-43m", "property": "barrier to an ion's migration", "of": {"ion": "Zn", "charge": 2, "mechanism": "interstitial", "path": "the easiest"}, "method": {"name": "HSE06 in a supercell, on paths from nudged elastic bands in the learned potential PET-MAD", "program": "The DFT code, with UPET 0.3.1 and ASE 3.30 for the paths", "known_error": "In our tests on 21 barriers of charged defects in insulators, nearly all of them vacancies, HSE06 missed the measured one by 0.16 eV on average and was too low in 17, where r²SCAN missed by 0.13 eV."}, "notes": ["The barrier is the least energy, above the lowest form of one isolated interstitial, at which the hops that were found join into an endless path. The energy to make the interstitial, its binding to other defects, and zero-point motion are left out.", "The supercell has 64 atoms and repeats every 11.3 Å, with the crystal's lattice held. The interstitial is made by adding Zn²⁺, against a uniform background charge, so no polaron goes with it. The lattice is r²SCAN's, and HSE06's own could give another barrier. The potential has no notion of charge, so its own energies may be those of another charge.", "The potential's own values and the hops' lengths come from structures that the learned potential PET-MAD relaxed and DFT didn't. The potential was trained on r²SCAN, and has no notion of charge.", "HSE06 samples the supercell's whole zone with one special k-point.", "Within one search, any second potential only recalculates the energies, with no atom moved, and its figures aren't given here.", "Fixed settings of the search for hops, unless a run says otherwise: BFGS relaxes the defect's forms to 0.015 eV/Å or for 150 steps, whichever comes first. A band starts with 5 to 9 images between its ends, and has springs of 1 eV/Å² and the improved tangent. FIRE moves it to 0.3 eV/Å or for 25 steps, and then, with its top image climbing and looser limits for the others, to 0.04 eV/Å or for 80 steps. A band that passes a resting place is split there. A top image that hasn't settled is then moved on its own, by BFGS. A hop is given up if its ends relax to other places, if over 0.12 eV/Å is left on its top image, or if an atom jumps over 2.2 Å between images. In a larger cell BFGS relaxes each form and saddle to 0.01 eV/Å or for 110 steps, with a saddle kept from moving along its band. Any band still running 120 minutes into the search is stopped, and so is any relaxation at 180 minutes.", "Fixed settings of DFT's correction of a hop: it takes up to 10 quasi-Newton steps, which start from the potential's force constants and move no atom over 0.2 Å. They end once the next is predicted to change the energy by under 0.02 eV, or 0.06 after the last that is allowed, and that change is added. A saddle whose first forces reach 0.15 eV/Å (rms) is also tested by a step off it, if any step is left. HSE06 takes its own such steps after the semilocal functional's, from that one's geometry and force constants wherever it has settled the cell.", "The remaining notes are on the crystal's structure and ground state.", "The gap in r²SCAN is typically 20 to 30% too narrow, by our tests."], "caution": "Some of these results are doubtful; see the notes after them.", "values": {"barrier_eV": 0.66, "path_crosses_the_crystal": "in all three directions", "hops_calculated_in_DFT": [{"between": "form A and form C", "length_Å": 2.44, "direction": "along ⟨111⟩", "saddle_above_the_lowest_form_eV": 0.45}, {"between": "form B and form D", "length_Å": 2.46, "direction": "along ⟨111⟩", "saddle_above_the_lowest_form_eV": 0.53}, {"between": "form A and form A", "length_Å": 4.0, "direction": "along ⟨110⟩", "saddle_above_the_lowest_form_eV": 0.66}, {"between": "form B and form B", "length_Å": 3.95, "direction": "along ⟨110⟩", "saddle_above_the_lowest_form_eV": 0.74}, {"between": "form A and form B", "length_Å": 3.98, "direction": "along ⟨110⟩", "saddle_above_the_lowest_form_eV": 0.74}, {"between": "form A and form B", "atoms_move_by_Å": [2.85, 2.77], "saddle_above_the_lowest_form_eV": 0.81}, {"between": "form A and form B", "atoms_move_by_Å": [2.82, 2.82], "saddle_above_the_lowest_form_eV": 0.88}], "energy_above_the_lowest_form_eV": {"form A": 0.0, "form B": 0.11}, "neighbours_of_the_moving_ion": {"at_the_limiting_saddle": "5 Se at 2.55 to 2.97 Å and 1 S at 3.11 Å", "nearest_other_atom_there": "Zn at 2.60 Å", "nearest_Se_there_had_they_not_moved": "2.55 to 3.01 Å"}, "by_the_learned_potential_alone": {"barrier_without_size_correction_eV": null, "energies_along_the_limiting_hop_without_size_correction_eV": [0.0, 0.22, 0.5, 0.6, 0.55, 0.49, 0.55, 0.6, 0.49, 0.24, 0.0], "limiting_hop_bows_by_Å": 1.3}}, "structure": {"cell": {"a": 11.264}, "sites": [["Zn", "16e", 0.1252, 0.1252, 0.1252], ["Zn", "16e", 0.6216, 0.6216, 0.6216], ["Se", "4a", 0, 0, 0], ["Se", "24g", 0.5006, 0.25, 0.25], ["S", "4b", 0.5, 0.5, 0.5]], "relaxed_in": "r²SCAN", "starting_structure": "an ordered model of a disordered alloy, made by putting other elements into a structure from the Materials Project or the Crystallography Open Database and relaxing it with the learned potential PET-OMat"}, "ground_state": {"method": "r²SCAN", "program": "dft", "energy_above_hull_meV_per_atom": 5, "magnetic_order": "none"}, "notes_on_the_results": {"notes": ["As the potential relaxes it in this supercell, without DFT, the interstitial can rest in several forms. Form A is at (0.13, 0.13, 0.87), with 4 Se at 2.46 Å and 6 Zn at 2.95 to 2.98 Å. Form B, which is 0.10 eV higher, is at (0.12, 0.12, 0.38), with 1 S at 2.38 Å and 3 Se at 2.46 Å. Form C, which is 0.33 eV higher, is at (0.25, 0.25, 0.75), with 6 Se at 2.81 Å and 4 Zn at 2.66 Å. Form D, which is 0.42 eV higher, is at (0.25, 0.75, 0.75), with 6 Se at 2.80 to 2.83 Å and 4 Zn at 2.61 Å.", "For the interstitial, DFT's energy is that of a structure which the potential relaxed and DFT didn't, since DFT's forces on it were already small.", "The barrier isn't corrected for the strain between the defect and its periodic copies, which is often worth 0.1 eV. The potential's correction, from a cell of 256 atoms (19.5 Å), wasn't applied, since its energies, on structures that it relaxed and DFT didn't, shift there against each other by up to 0.17 eV, which is more than strain would explain, so the cell's size may matter more than usual.", "In the potential, and before any correction for the cell's size, the limiting hop has a resting place on the way, 0.10 eV below the saddle.", "For comparison, r²SCAN by the DFT code puts the limiting saddle 0.64 eV above the same form of the interstitial, in the same supercell, where HSE06 has 0.66. The semilocal functional's forces were already small for the interstitial, which it left as the potential had relaxed it.", "On the interstitial as the potential had relaxed it, HSE06 found forces of 0.06 eV/Å (rms), so small that the gain from relaxing was only estimated. On the saddle as r²SCAN had relaxed it, HSE06 found forces of 0.03 eV/Å (rms), so small that the gain from relaxing was only estimated.", "The potential's own barrier has no value, since the interstitial's forms shift against each other by 0.17 eV between supercells of 64 and 256 atoms. Taken as they stand, its energies give 0.60 eV in this supercell.", "The search follows a limited number of forms and hops, and can miss a lower path. Of 21 candidate hops, 17 were followed to a saddle, and 6 of those proved to be several hops in a row."]}, "run_times": {"this_property": ["HSE06 single point, 11 runs: from 21 s (16 atoms, 16 k-points) to 2.1 min (65 atoms, 1 k-point, charged cell) on 16 vCPUs, summing to 15 min.", "r²SCAN single point, 20 runs: from 9 s (16 atoms, 16 k-points) to 43 s (65 atoms, 1 k-point, charged cell) on 4 vCPUs (AMD EPYC), summing to 11 min.", "The learned potential PET-MAD, relaxations and nudged elastic bands for an interstitial's hops (65 atoms, at least 17 paths, minima and saddles relaxed again with 257 atoms): 32 min on 16 vCPUs (Intel Xeon).", "The learned potential PET-MAD, finite-difference Hessian to precondition DFT's steps, 9 runs (65 atoms): 45 to 71 s each on 4 vCPUs, summing to 8.3 min.", "Together these used 14 vCPU-hours."]}}